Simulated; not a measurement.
{"formula": "K2VPN4", "space_group": "I-4", "property": "effective masses", "method": {"name": "r²SCAN without spin–orbit coupling or phonons, as the bare bands' conductivity masses, averaged over each edge's carriers at 300 K", "program": "The DFT code and BoltzTraP2 26.3.1", "known_error": "In our tests against HSE06 with spin–orbit coupling, r²SCAN's mean masses were 8% off for the electrons of 12 semiconductors and 13% off for the holes of nine, which were mostly too light."}, "notes": ["A carrier's mass is the harmonic mean over directions.", "The distance to the next band is the least at one k-point, among the states within 0.1 eV of the edge.", "Coordinates of k are in the reciprocal axes of the conventional cell.", "The remaining notes are on the crystal's structure and ground state.", "The gap in r²SCAN is typically 20 to 30% too narrow, by our tests."], "values": {"electron_mass_mₑ": 2.6, "electron_masses_by_direction_mₑ": {"in the ab plane": 2.7, "along c": 2.5}, "electron_density_of_states_mass_mₑ": 6.7, "effective_density_of_conduction_states_at_300_K_per_cm3": 4.3e+20, "conduction_bottom_at": "near k = (0.21, 0.66, 0)", "distance_to_the_next_conduction_band_eV": 0.46, "hole_mass_mₑ": 1.0, "hole_masses_by_direction_mₑ": {"in the ab plane": 0.92, "along c": 1.2}, "hole_density_of_states_mass_mₑ": 2.0, "effective_density_of_valence_states_at_300_K_per_cm3": 7.1e+19, "valence_top_at": "Γ", "distance_to_the_next_valence_band_eV": 0.0}, "structure": {"cell": {"a": 5.468, "c": 7.749}, "sites": [["K", "2a", 0, 0, 0], ["K", "2c", 0, 0.5, 0.25], ["V", "2b", 0, 0, 0.5], ["P", "2d", 0, 0.5, 0.75], ["N", "8g", 0.0621, 0.2624, 0.6307]], "relaxed_in": "r²SCAN", "starting_structure": "a calculated one from the Open Quantum Materials Database"}, "ground_state": {"method": "r²SCAN", "program": "dft", "energy_above_hull_meV_per_atom": 0, "magnetic_order": "none"}, "notes_on_the_results": {"notes": ["Two bands meet at the valence top, to within 5 meV."]}, "run_times": {"this_property": ["r²SCAN single point with band energies, 3 runs (8 atoms, 75 k-points): from 4 s (bands at 1 k-point) to 14 s (bands at 84 k-points) on 4 vCPUs (Intel Xeon), summing to 31 s.", "r²SCAN single point with band energies, 4 runs (8 atoms, 75 k-points): from 6 s (bands at 265 k-points) to 12 s (bands at 291 k-points) on 16 vCPUs, summing to 33 s.", "BoltzTraP2, band interpolation and Boltzmann transport (8 atoms, 5 bands, 667 irreducible k-points): 35 s on 4 vCPUs (AMD EPYC).", "Together these used 13 vCPU-minutes."]}}